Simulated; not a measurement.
{"formula": "Pb7Br2F12", "space_group": "P-6", "property": "refractive index and optical absorption", "method": {"name": "r²SCAN with spin–orbit coupling, by independent particles, with the shift that would give HSE06's gap without the coupling, and without excitons, local fields or phonons", "program": "dft", "known_error": "In our tests it missed 15 measured gaps of compounds of Tl, Pb or Bi by 0.4 eV on average, mostly too low, and eight refractive indices were 4% too high."}, "notes": ["Each transition is smeared by 0.1 eV, which limits how well an onset is placed.", "In our tests on five halides of Tl or Pb, HSE06's gap with the coupling was 0.4 to 1.0 eV narrower than the measured one.", "The remaining notes are on the crystal's structure and ground state.", "Without spin–orbit coupling, the gap in r²SCAN of a halide of Tl or Pb is typically about 10% too narrow.", "With spin–orbit coupling a gap in r²SCAN is usually too narrow, so it needn't be nearer the real one than the gap without."], "structure": {"cell": {"a": 10.349, "c": 4.011}, "sites": [["Pb", "1a", 0, 0, 0], ["Pb", "3j", 0.4099, 0.0993, 0], ["Pb", "3k", 0.1062, 0.7133, 0.5], ["Br", "1c", "1/3", "2/3", 0], ["Br", "1f", "2/3", "1/3", 0.5], ["F", "3j", 0.1165, 0.276, 0], ["F", "3j", 0.4337, 0.3852, 0], ["F", "3k", 0.0402, 0.4247, 0.5], ["F", "3k", 0.2049, 0.1267, 0.5]], "relaxed_in": "r²SCAN", "starting_structure": "a measured one from the Crystallography Open Database"}, "values": {"refractive_index_at_long_wavelengths": 2.01, "electronic_permittivity": 4.05, "refractive_index_at_589_nm": 2.07, "refractive_index_at_589_nm_by_polarisation": {"across c": 2.06, "along c": 2.1}, "birefringence_at_long_wavelengths": 0.04, "birefringence_at_589_nm": 0.047, "abbe_number": 24, "onset_of_direct_absorption_at_1_per_μm_eV": 4.74, "onset_above_band_gap_eV": 0.06, "onset_of_direct_absorption_at_10_per_μm_eV": 4.93, "direct_absorption_at_589_nm_per_μm": 0, "efficiency_of_an_ideal_solar_cell_0.5_μm_thick_by_direct_absorption_percent": 0.0}, "ground_state": {"method": "r²SCAN", "program": "dft", "energy_above_hull_meV_per_atom": 0, "magnetic_order": "none"}, "notes_on_the_results": {"notes": ["Every transition is moved up by 0.64 eV, which without the coupling would make the least direct gap 5.22 eV, as in HSE06. The coupling narrows r²SCAN's least direct gap by 0.49 eV, to 4.09 eV, which the shift makes 4.74 eV. It narrows r²SCAN's band gap by 0.52 eV, and the same change turns the 5.20 eV in HSE06 into 4.68 eV.", "Up to 12 eV, the mean ε₂, smoothed by 0.1 eV, has peaks of 6.0 at 5.6 eV, 5.8 at 7.6 eV and 2.4 at 11.5 eV.", "Without the coupling, by the same functional and shift, absorption would reach 1 per μm at 5.22 eV, which is 0.02 eV above its band gap of 5.20 eV; the index at 589 nm would be 2.02; the Abbe number would be 28.6; a film's efficiency would be 0.0%."]}, "run_times": {"this_property": ["r²SCAN single point, 2 runs (21 atoms): 15 s (54 k-points) and 40 s (144 k-points) on 4 vCPUs (AMD EPYC).", "HSE06 single point with band energies (21 atoms, 20 k-points, bands at 5 k-points): 41 s on 16 vCPUs (AMD EPYC).", "r²SCAN+SOC single point with band energies (21 atoms, 54 k-points, with a search for the band edges over many further k-points): 35 s on 16 vCPUs (AMD EPYC).", "r²SCAN+SOC single point with independent-particle optics (21 atoms, 72 k-points, 1,944-point k-mesh for the optics, 148 empty bands): 36 min on 32 vCPUs (AMD EPYC).", "r²SCAN single point with independent-particle optics (21 atoms, 72 k-points, 1,944-point k-mesh for the optics, 74 empty bands): 4.9 min on 16 vCPUs (AMD EPYC).", "r²SCAN single point with independent-particle optics (21 atoms, 63 k-points, 74 empty bands, k·p interpolation between the k-points): 18 min on 4 vCPUs (AMD EPYC).", "Together these used 22 vCPU-hours."]}}